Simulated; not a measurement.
{"fragment": "AlHBr", "formula": "AlHBr", "face": "Al₃Ta(110)", "about": "Part of a network of reactions for the thermal atomic layer deposition of Al3Ta on itself. The slab was cut from the crystal at rev-vdW-DF2's lattice (a = 3.846, c = 8.550 Å), and is 8.1 Å thick, with its lowest 57% of atoms held and Al outermost. In rev-vdW-DF2 it had the lowest surface energy of 23 endings of 9 low-index faces that aren't polar, each in its smallest cell, at chemical potentials midway between those of the film's equilibria with its two neighbouring solids. In rev-vdW-DF2's tests of this slab with Cl, CO and an adatom, a finer k-mesh than the energies' moved an energy of adsorption by up to 0.01 eV (0.7%), a wider cell (where the site was the same) by 0.01 eV (0.6%), and more held layers by 0.04 eV (2.3%), where the percentages are of those energies' mean size.", "method": "Plane-wave PAW DFT. rev-vdW-DF2 made the structures and vibrations, from starts that learned potentials proposed, and r²SCAN+rVV10, optB88-vdW and RPBE are single points on those structures. optB88-vdW is close kin to rev-vdW-DF2, so their agreement shows little, and RPBE has no dispersion, so it binds large fragments too weakly. A star marks what is adsorbed. Each fragment is alone in its cell on a clean face, where a film that grows is crowded and rough. Energies are electronic, with no zero-point energy unless they say so. The slab is Al66Ta18, with its lowest 48 atoms held, in a cell of 1.40 nm² by 25 Å, with a dipole correction. Its k-mesh is 2×2 shifted for structures and 3×3 for energies, which are extrapolated from a Gaussian smearing of 0.2 eV. Each energy had a search for lower electronic states. rev-vdW-DF2's also tested for a magnet, and the other methods have spin only where it found one. Free molecules and solids were relaxed in rev-vdW-DF2 too, in cells and meshes of their own, and each method has one cutoff for them and the slab. Atoms count as bonded within 1.22 times the sum of their covalent radii plus 0.1 Å, and hollows of different stacking aren't told apart. Wavenumbers are with the slab held still, so by the reduced mass the stretch of a bond to one of its atoms is too low, by up to about half where that atom is much the lighter.", "search": "The learned potential PET-MAD relaxed 40 starts, which were made by docking it at random sites. It then tried 16 changes to the lowest. Another learned potential relaxed 96 more starts. DFT relaxed 5 of the proposed structures.", "known_errors": ["Against 9 binding energies of H, O and small molecules on Ru, Rh and Ir, derived from measurements, the mean absolute error was 0.33 eV (29% of the mean size) in rev-vdW-DF2, 0.49 (43%) in r²SCAN+rVV10, 0.33 (29%) in optB88-vdW and 0.29 (25%) in RPBE. In rev-vdW-DF2, all of them were too strong. RPBE's error is mostly that of NH₃ and two alkanes, which it binds too weakly or not at all. In rev-vdW-DF2, 7 differences between them of over 0.2 eV (0.61 on average) were 25% off, and 100% had the right sign. So rev-vdW-DF2 missed our pass mark (0.2 eV and 25%, with differences under 50% off and 85% right in sign). Trends between faces are barely tested. No measured case had a halogen, a precursor or a large ligand, or was on Mo or a compound.", "In all 26 whole reactions that were checked against tabulated enthalpies (of metal halides, carbonyls and RuO₄), all four methods put the way from the gaseous precursor to the film too far uphill, by a mean 1.6 to 1.9 eV a molecule (47% to 57% of the mean size). Their spread doesn't show this error, and how it's shared among the steps is unknown.", "A random 75 early fragments were searched again, about three times as hard and from another seed. In rev-vdW-DF2 that found a state over 0.1 eV lower (3% of a mean formation energy) in 6 of them, by at most 0.8 eV. The larger ones among them had had about 50 to 65 starts on PET-MAD, where later ones have 112."], "first_starts_that_became_something_else_on_PET-MAD": {"AlBr* + H*": 3, "Al* + Br* + H*": 2}, "formation_energy_eV": {"reaction": "Al(solid) + HBr(g) → AlHBr*", "rev-vdW-DF2": -1.7, "r²SCAN+rVV10": -1.82, "optB88-vdW": -1.83, "RPBE": -1.35, "range": "0.48 eV, 29% of their mean size (0.13 eV without RPBE)", "signs": "agree"}, "in_rev-vdW-DF2": {"bonded": "Al to 3 Al and 1 Ta; H to 1 Al", "bonds_to_the_slab_Å": {"Al1–Al(s)": [2.62, 2.87, 3.0], "Al1–Ta(s)": [2.63], "H3–Al(s)": [1.79]}, "own_bonds_Å": {"Al1–Br2": 2.29, "Al1–H3": 1.76}, "bader_charge_e": -0.44, "bader_charges_e": {"Al1": 1.19, "Br2": -0.77, "H3": -0.85}, "work_function_eV": {"clean": 4.01, "with_it": 4.35}, "d_band_centre_of_the_bonded_atoms_when_clean_eV": 0.47, "largest_move_of_a_slab_atom_Å": 0.17, "wavenumbers_cm-1": "20 32 102 133 226 437 483 1123 1267", "poses_and_their_eV_above_it_on_the_structures_mesh": [["Al to 3 Al and 1 Ta; H to 1 Al", 0.0], ["Al to 4 Al and 1 Ta; Br to 1 Al", 0.02]], "structure_Å": "Al1 0.00 0.00 1.35; Br2 0.80 0.75 3.36; H3 -1.10 -1.31 1.78; Ta(s) 0.26 0.26 -1.26; Al(s) -1.14 2.42 -0.01; Al(s) 1.63 -1.93 -0.01; Al(s) -1.18 -1.99 0.12"}, "run_times": ["a search for a fragment's poses with the learned potential PET-MAD (87 atoms): 267 s on 16 vCPUs (Intel Xeon).", "relaxations with a learned potential, and not DFT (87 atoms): 10 s on one shared H100.", "rev-vdW-DF2 relaxation of a slab, 6 runs (84 to 87 atoms): 35 to 184 s each on 16 vCPUs (AMD EPYC).", "rev-vdW-DF2 single point on a slab, with a search for lower electronic states, 4 runs (84 to 87 atoms): 18 to 705 s each on 16 vCPUs (AMD EPYC, Intel Xeon).", "r²SCAN+rVV10 single point on a slab, with a search for lower electronic states, 2 runs (84 to 87 atoms): 126 to 483 s each on 16 vCPUs (AMD EPYC, Intel Xeon).", "optB88-vdW single point on a slab, with a search for lower electronic states, 2 runs (84 to 87 atoms): 29 to 87 s each on 16 vCPUs (AMD EPYC, Intel Xeon).", "RPBE single point on a slab, with a search for lower electronic states, 2 runs (84 to 87 atoms): 28 to 63 s each on 16 vCPUs (AMD EPYC).", "rev-vdW-DF2 force constants of an adsorbate by finite differences in the DFT code (87 atoms): 196 s on 16 vCPUs (AMD EPYC)."]}